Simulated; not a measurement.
{"formula": "C18H16O5", "space_group": "Cc", "property": "orbital make-up of the electronic states", "method": {"name": "r²SCAN+rVV10, with Löwdin's projections of the states", "program": "our DFT code", "known_error": "In our tests on 61 crystals, our DFT code and VASP agreed within 0.05 eV on a centre and 1 point on a share nine times in ten, but another choice of orbitals often changes a share by 10 to 60% of itself, and typically moves a centre by 0.1 eV, or by 0.3 for an early metal's d and 0.7 for a metal's p."}, "notes": ["Our DFT code projects the states on free atoms' orbitals, made orthogonal by Löwdin's method, and our own script averages over energy, so counts and shares are approximate.", "A shell's centre is the mean energy of the middle 80% of its filled states, over all its element's atoms, and its marks are the means around their 10% and 90% points. Its count includes its share of the bonds, so a formally empty shell has one too.", "What a shell has below the lowest energy that is counted, as in the 2s bands of N, O and F, is left out, so its count can be short.", "Energies are from the valence-band top, and states are counted down to −12 eV. A shell may have gaps between its marks, so its centre is a mean and needn't be a level. Weight in a distant band can pull a mark far out, and the centre too.", "The shares of the highest filled and the lowest empty state are means over any states that are degenerate with them. Those within 0.3 eV can differ, since a flatter band nearby can outweigh that state.", "The rest of the states lies in shells that aren't named, such as most elements' outer s, or in no orbital, as between the atoms.", "The remaining notes are on the crystal's structure and ground state.", "In a crystal of molecules, the gap in r²SCAN+rVV10 was typically 35 to 45% narrower than by G₀W₀ in our tests."], "structure": {"cell": {"a": 10.027, "b": 11.55, "c": 12.753, "beta": 104.53}, "sites": [["C", "4a", 0, 0.037, 0], ["C", "4a", 0.0072, 0.3668, 0.6656], ["C", "4a", 0.0095, 0.052, 0.1162], ["C", "4a", 0.0144, 0.0363, 0.6868], ["C", "4a", 0.0269, 0.1714, 0.1582], ["C", "4a", 0.0575, 0.253, 0.697], ["C", "4a", 0.0932, 0.464, 0.6996], ["C", "4a", 0.1946, 0.2417, 0.7622], ["C", "4a", 0.2241, 0.449, 0.7636], ["C", "4a", 0.2444, 0.3121, 0.489], ["C", "4a", 0.2762, 0.3378, 0.7954], ["C", "4a", 0.2941, 0.215, 0.0583], ["C", "4a", 0.3449, 0.3268, 0.0862], ["C", "4a", 0.3729, 0.1199, 0.098], ["C", "4a", 0.3833, 0.1132, 0.8221], ["C", "4a", 0.3871, 0.1744, 0.4087], ["C", "4a", 0.3869, 0.2769, 0.4811], ["C", "4a", 0.4738, 0.3446, 0.1556], ["H", "4a", 0.0385, 0.0138, 0.7723], ["H", "4a", 0.0549, 0.4504, 0.173], ["H", "4a", 0.1844, 0.3381, 0.4089], ["H", "4a", 0.1933, 0.2379, 0.5148], ["H", "4a", 0.1934, 0.2046, 0.0031], ["H", "4a", 0.2484, 0.3829, 0.5464], ["H", "4a", 0.29, 0.4766, 0.2897], ["H", "4a", 0.2809, 0.4011, 0.0551], ["H", "4a", 0.3341, 0.0331, 0.0763], ["H", "4a", 0.3315, 0.1957, 0.3261], ["H", "4a", 0.3341, 0.1024, 0.436], ["H", "4a", 0.3804, 0.329, 0.8448], ["H", "4a", 0.3977, 0.0207, 0.8146], ["H", "4a", 0.423, 0.1402, 0.9062], ["H", "4a", 0.4366, 0.1603, 0.7708], ["H", "4a", 0.4929, 0.1499, 0.4108], ["O", "4a", 0.0418, 0.0454, 0.4591], ["O", "4a", 0.0872, 0.1988, 0.2491], ["O", "4a", 0.238, 0.132, 0.787], ["O", "4a", 0.4528, 0.6304, 0.937], ["O", "4a", 0.4725, 0.2445, 0.586]], "relaxed_in": "r²SCAN+rVV10", "starting_structure": "a measured one from the Crystallography Open Database"}, "values": {"filled_shells": {"C 2p": {"electrons_per_atom": 2.7, "centre_eV": -5.33, "lower_mark_eV": -9.6, "upper_mark_eV": -1.7}, "H 1s": {"electrons_per_atom": 0.7, "centre_eV": -5.58, "lower_mark_eV": -9.3, "upper_mark_eV": -3.4}, "O 2p": {"electrons_per_atom": 4.4, "centre_eV": -4.6, "lower_mark_eV": -9.2, "upper_mark_eV": -1.7}}, "shares_within_0.3_eV_of_the_valence_band_top_percent": {"C 2p": 81, "O 2p": 16, "H 1s": 2, "the rest": 1}, "shares_within_0.3_eV_of_the_conduction_band_bottom_percent": {"C 2p": 80, "O 2p": 15, "H 1s": 1, "the rest": 4}, "shares_of_the_highest_filled_state_percent": {"C 2p": 80, "O 2p": 16, "H 1s": 2, "the rest": 1}, "shares_of_the_lowest_empty_state_percent": {"C 2p": 80, "O 2p": 15, "H 1s": 1, "the rest": 4}}, "ground_state": {"method": "r²SCAN+rVV10", "program": "our DFT code", "energy_above_hull_meV_per_atom": 213, "magnetic_order": "none"}, "run_times": {"this_property": ["Our DFT code, r²SCAN+rVV10 single point with density of states (78 atoms, 48 k-points, 320-point k-mesh for the density of states): 8.8 min on 16 vCPUs (Intel Xeon)."]}}